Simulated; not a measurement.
{"formula": "SrSn(AsO4)2", "space_group": "C2/m", "property": "elastic stiffness", "method": {"name": "r²SCAN, from the stresses under strains of about 1% with the atoms relaxed, at 0 K", "program": "dft", "known_error": "In our tests of r²SCAN on semiconductors and insulators without moments, the bulk modulus was typically 6% from the measured one (167 crystals), and the shear modulus 4%, mostly too high (57)."}, "notes": ["The constants are the independent ones, in Voigt's notation, with x along a and y in the plane of a and b.", "The first three moduli are a polycrystal's, as Hill's means of Reuss's and Voigt's bounds, and they give the sound speeds and the Debye temperature. The hydrostatic bulk modulus is a single crystal's, in the limit of zero pressure. The minimum conductivity is Cahill's estimate of what vibrations alone would carry in the same solid fully disordered, at high temperature, and isn't the crystal's.", "An elastically stable crystal can still have unstable vibrations.", "The values leave out spin–orbit coupling.", "The remaining notes are on the crystal's structure and ground state.", "The gap in r²SCAN is typically 20 to 30% too narrow, by our tests."], "caution": "Some of these results are doubtful; see the notes after them.", "values": {"bulk_modulus_GPa": 61.9, "shear_modulus_GPa": 39.8, "young_modulus_GPa": 98.3, "poisson_ratio": 0.24, "elastically_stable": true, "elastic_constants_GPa": {"C11": 83.2, "C12": 41.9, "C13": 27.5, "C22": 197, "C23": 55.3, "C33": 112, "C44": 53.2, "C55": 40.4, "C66": 32.0, "C15": -19.1, "C25": -16.6, "C35": -14.9, "C46": -14.2}, "density_g_per_cm3": 4.69, "hydrostatic_bulk_modulus_GPa": 52.4, "bulk_modulus_bounds_GPa": [52.4, 71.3], "shear_modulus_bounds_GPa": [36.6, 43.0], "universal_anisotropy_index": 1.2, "bulk_over_shear_modulus": 1.56, "young_moduli_along_x_y_z_GPa": [66.6, 159, 92.2], "linear_compressibilities_along_x_y_z_per_TPa": [10.9, 1.61, 6.52], "longitudinal_sound_speed_km_per_s": 4.95, "transverse_sound_speed_km_per_s": 2.91, "mean_sound_speed_km_per_s": 3.23, "debye_temperature_K": 396, "minimum_lattice_thermal_conductivity_W_per_m_K": 1.0}, "structure": {"cell": {"a": 8.182, "b": 5.52, "c": 7.607, "beta": 93.35}, "sites": [["Sr", "2a", 0, 0, 0], ["Sn", "2c", 0, 0, 0.5], ["As", "4i", 0.3707, 0, 0.7181], ["O", "4i", 0.2455, 0, 0.5344], ["O", "4i", 0.2979, 0, 0.916], ["O", "8j", 0.0098, 0.2471, 0.296]], "relaxed_in": "r²SCAN", "starting_structure": "a calculated one, made by putting other elements into a structure from the Materials Project or the Crystallography Open Database and relaxing it with the learned potential PET-OMat"}, "ground_state": {"method": "r²SCAN", "program": "dft", "energy_above_hull_meV_per_atom": 15, "magnetic_order": "none"}, "notes_on_the_results": {"notes": ["The crystal is so anisotropic that its polycrystal's bulk modulus, and what follows from that, is only a rough guide."]}, "run_times": {"this_property": ["r²SCAN relaxation in a fixed cell for the elastic constants, 9 runs (12 atoms, 108 k-points): from 6 s (1 step) to 15 s (6 steps) on 16 vCPUs (AMD EPYC), summing to 1.9 min."]}}